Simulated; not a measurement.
{"formula": "NaGe3P3", "space_group": "Pmc2_1", "property": "relaxed structure and ground state", "method": {"name": "vdW-DF2", "program": "VASP 6.6.1", "in_general": "The crystal is relaxed with density functional theory in VASP, a plane-wave PAW code, using vdW-DF2, a nonlocal van der Waals functional, with spin. DFT starts from a learned potential's guess (PET-MAD or PET-OMat) where that lies near the starting structure, and from the starting structure too where the guess goes far. A few collinear magnetic orders are tried wherever a moment survives, and the relaxation keeps the starting symmetry unless such an order lowers it. All this is at 0 K, for perfectly ordered crystals, without zero-point energy, spin–orbit coupling or a Hubbard U. VASP gives the energies, forces and stresses, and our own optimiser moves the atoms and the cell, with the stress corrected for the finite cutoff."}, "structure": {"cell": {"a": 3.771, "b": 8.559, "c": 10.789}, "sites": [["Na", "2a", 0, 0.139, 0], ["Ge", "2a", 0, 0.1935, 0.284], ["Ge", "2a", 0, 0.502, 0.8493], ["Ge", "2b", 0.5, 0.3114, 0.5854], ["P", "2a", 0, 0.2656, 0.7208], ["P", "2b", 0.5, 0.1173, 0.4235], ["P", "2b", 0.5, 0.4346, 0.9877]], "relaxed_in": "vdW-DF2", "starting_structure": "a measured one from the Crystallography Open Database", "before_relaxation": {"space_group": "Pmc2_1", "cell": {"a": 3.628, "b": 8.407, "c": 10.332}, "sites": [["Na", "2a", 0, 0.13, 0], ["Ge", "2a", 0, 0.2058, 0.277], ["Ge", "2a", 0, 0.4969, 0.8549], ["Ge", "2b", 0.5, 0.3148, 0.588], ["P", "2a", 0, 0.2654, 0.7242], ["P", "2b", 0.5, 0.1288, 0.423], ["P", "2b", 0.5, 0.4323, 0.9948]]}}, "values": {"volume_Å3_per_atom": 24.87, "density_g_per_cm3": 3.18, "formation_energy_eV_per_atom": -0.219, "band_gap_eV": 1.03, "least_direct_gap_eV": 1.33, "magnetic_order": "none"}, "measured": ["Measured at 93 K: a = 3.628 Å, b = 8.407 Å and c = 10.332 Å (Feng et al., Dalton Transactions, 2011; COD 7017702). The relaxed volume is 10.5% larger. In the measured cell, the relaxed fractional coordinates put every atom within 0.14 Å of its measured place."], "notes_on_the_results": {"notes": ["Relaxed NaGe₃P₃: space group Pmc2_1, 14 atoms in the primitive cell, 24.87 Å³ per atom, 3.18 g/cm³", "Neighbours: Na has 5 P (2 at 3.01, 2 at 3.16 and 1 at 3.20 Å) and 1 Ge at 3.10 Å. Ge1 has 2 P at 2.50 Å, 1 Ge at 2.70 Å and 1 Na at 3.10 Å. Ge2 has 3 P (1 at 2.45 and 2 at 2.47 Å) and 1 Ge at 2.70 Å [GeP₃, with angles of 99°]. Ge3 has 4 P (1 at 2.41 and 3 at 2.42 Å) [GeP₄ tetrahedron, angles 103 to 114°]. P1 has 3 Ge (2 at 2.42 and 1 at 2.45 Å) and 1 Na at 3.20 Å. P2 and P3 have 3 Ge at 2.41 to 2.50 Å and 2 Na at 3.01 to 3.16 Å. The shortest Na–Na distance is 3.77 Å.", "Formation energy: −0.219 eV per atom, from bcc Na (space group Im-3m), Ge (space group Fd-3m) and black P (space group Cmce; measured enthalpies usually start from red P or else from white P, which lies higher).", "Magnetism: no moments survive from a start with parallel spins.", "Band gap (vdW-DF2): 1.03 eV, indirect, from the zone-boundary point k = (0, 0, 0.5) to the zone-boundary point k = (0.5, 0, 0). The least direct gap is 1.33 eV, at a point near k = (0, 0.1, 0.37). Here k is in the reciprocal axes of the conventional cell."]}, "run_times": {"this_calculation": ["VASP, vdW-DF2 single point, 2 runs (14 atoms): 51 s (16 k-points, spin-polarised, light settings) and 73 s (72 k-points) on 16 vCPUs (AMD EPYC).", "The learned potential PET-OMat, finite-difference Hessian to precondition DFT's relaxation (14 atoms): 8 s on 4 vCPUs (AMD EPYC).", "VASP, vdW-DF2 relaxation (14 atoms, 16 k-points, 4 steps): 2.1 min on 16 vCPUs (AMD EPYC).", "VASP, vdW-DF2 single point with band energies (14 atoms, 36 k-points, bands at 111 k-points): 3.2 min on 16 vCPUs (AMD EPYC).", "Together these used 2.0 vCPU-hours."]}}